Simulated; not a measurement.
{"formula": "YBi3Ru4O14", "space_group": "R-3m", "property": "Mössbauer parameters", "of": {"nucleus": "99Ru"}, "method": {"name": "r²SCAN", "program": "dft", "known_error": "In our tests its isomer shifts missed 11 measured ones by 0.06 mm/s on average, of a range of 1.9."}, "notes": ["The parameters are for atoms at rest. Velocities are for the γ ray of 89.4 keV. The coupling is eQVzz, for the excited level's tabulated quadrupole moment Q of +231 mb (Stone, IAEA, INDC(NDS)-0833, 2021). A site's number counts its element's sites in the structure's order.", "The hyperfine field rests on the calculated magnetic order, leaves out its orbital and dipolar parts, which can be as large, and isn't given as a value. In our tests on two oxides, with parallel spins, it was 0.9 and 2.9 times the measured one.", "The isomer shift is against Ru metal, from the density at the nucleus by a straight line that is fitted to the measured shifts of 11 sites. Four of those are complex ions, which we calculated in salts of our own choice. We haven't compared this nucleus's calculated couplings with measured ones.", "Spin–orbit coupling is left out, which can move the gradients at and beside Bi. In our tests it moved some heavy elements' by next to nothing, and Bi's in Bi₂Se₃ by over half.", "The gradients are those of the magnetic state, whose order, uneven filling of the orbitals or slight distortion can give a site a gradient or an asymmetry that the structure's symmetry forbids.", "The gradient at Ru depends on how its open d shell is filled, which spin–orbit coupling, left out here, can change. In our tests on four salts of Fe with nearly degenerate d orbitals, the splittings were mostly 1.6 to 3 times too large.", "A range runs over a site's atoms, which the magnetic state makes differ.", "The remaining notes are on the crystal's structure and ground state.", "Without a U, r²SCAN can turn an insulating oxide or halide with moments into a metal.", "The magnetic orders were compared without spin–orbit coupling, which is strong on Ru, and can change which is lowest.", "r²SCAN can give a metal moments that are too large, or that the real one lacks, and can choose the wrong order."], "caution": "The crystal's structure or ground state is in some doubt; see the notes after the results.", "structure": {"cell": {"a": 7.245, "c": 17.956}, "sites": [["Y", "3a", 0, 0, 0], ["Bi", "9d", 0.5, 0, 0.5], ["Ru", "3b", 0, 0, 0.5], ["Ru", "9e", 0.5, 0, 0], ["O", "6c", 0, 0, 0.1201], ["O", "18h", 0.1357, 0.8643, 0.4428], ["O", "18h", 0.1377, 0.8623, 0.6934]], "relaxed_in": "r²SCAN", "starting_structure": "a calculated one from the Materials Project"}, "values": {"sites": {"Ru1": {"isomer_shift_mm_per_s": -0.29, "quadrupole_coupling_mm_per_s": -0.65, "Vzz_1e21_V_per_m2": -8.37, "asymmetry": 0.31, "Vzz_axis": "at 71° to its shortest bond (to O)", "contact_hyperfine_field_T": null}, "Ru2": {"isomer_shift_mm_per_s": {"from": -0.32, "to": -0.29}, "quadrupole_coupling_mm_per_s": {"from": -0.9, "to": -0.76}, "Vzz_1e21_V_per_m2": {"from": -11.6, "to": -9.8}, "asymmetry": {"from": 0.02, "to": 0.77}, "contact_hyperfine_field_T": null}}, "mean_isomer_shift_mm_per_s": -0.3}, "ground_state": {"method": "r²SCAN", "program": "dft", "energy_above_hull_meV_per_atom": 8, "magnetic_order": "ferrimagnetic", "kind_of_order_is_decided_in_this_method": false}, "notes_on_the_results": {"notes": ["At Ru1 the calculation gives a contact hyperfine field of size 27.5 T.", "At Ru2 the calculation gives a contact hyperfine field of size 31.2 to 32.9 T.", "By Löwdin's projections, Ru1's d orbitals hold 6.24 electrons, and dxy + dx²−y² − (dxz + dyz)/2 − dz² is −0.38, with z along the axis of Vzz; Ru2's d orbitals hold 6.24 electrons, and dxy + dx²−y² − (dxz + dyz)/2 − dz² is −0.47, with z along the axis of Vzz. These counts move charge from anions to cations, so they compare only between sites with like neighbours, and to about 0.03 electron. A positive imbalance makes Vzz more positive, but uneven p orbitals, which aren't counted, often outweigh it.", "The remaining notes are on the crystal's structure and ground state.", "The magnetic order is undecided, since the lowest states are too close to rank with confidence.", "A distortion to a lower symmetry shifts atoms by up to 0.02 Å, which is averaged out in the structure that is given."]}, "run_times": {"this_property": ["r²SCAN single point with electric field gradients, 2 runs (22 atoms, spin-polarised): 2.6 min (7×7×7 k-mesh) and 4.7 min (9×9×9 k-mesh) on 16 vCPUs (AMD EPYC).", "r²SCAN single point (22 atoms, 7×7×7 k-mesh, spin-polarised): 2.6 min on 16 vCPUs (AMD EPYC).", "Together these used 2.7 vCPU-hours."]}}